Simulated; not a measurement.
{"formula": "C4H14Cl4N2Pd", "space_group": "P2_1/c", "property": "orbital make-up of the electronic states", "method": {"name": "r²SCAN+rVV10, with Löwdin's projections of the states", "program": "our DFT code", "known_error": "In our tests on 61 crystals, our DFT code and VASP agreed within 0.05 eV on a centre and 1 point on a share nine times in ten, but another choice of orbitals often changes a share by 10 to 60% of itself, and typically moves a centre by 0.1 eV, or by 0.3 for an early metal's d and 0.7 for a metal's p."}, "notes": ["Our DFT code projects the states on free atoms' orbitals, made orthogonal by Löwdin's method, and our own script averages over energy, so counts and shares are approximate.", "A shell's centre is the mean energy of the middle 80% of its filled states, over all its element's atoms, and its marks are the means around their 10% and 90% points. Its count includes its share of the bonds, so a formally empty shell has one too.", "Energies are from the valence-band top, and states are counted down to −12 eV. A shell may have gaps between its marks, so its centre is a mean and needn't be a level. Weight in a distant band can pull a mark far out, and the centre too.", "The shares of the highest filled and the lowest empty state are means over any states that are degenerate with them. Those within 0.3 eV can differ, since a flatter band nearby can outweigh that state.", "The rest of the states lies in shells that aren't named, such as most elements' outer s, or in no orbital, as between the atoms. Most metals' empty p shells aren't projected on, so their neighbours' counts and shares take in part of that weight."], "caution": "Some of these results are doubtful; see the notes after them.", "structure": {"cell": {"a": 9.014, "b": 7.552, "c": 7.683, "beta": 104.04}, "sites": [["N", "4e", 0.2204, 0.0418, 0.5648], ["H", "4e", 0.1498, 0.0506, 0.6515], ["H", "4e", 0.1599, 0.5174, 0.948], ["H", "4e", 0.2445, 0.1715, 0.5374], ["H", "4e", 0.3178, 0.6919, 0.1793], ["H", "4e", 0.3978, 0.6447, 0.894], ["H", "4e", 0.4177, 0.0019, 0.7705], ["H", "4e", 0.4495, 0.1825, 0.4185], ["Pd", "2a", 0, 0, 0], ["C", "4e", 0.3598, 0.5641, 0.1465], ["C", "4e", 0.4629, 0.586, 0.0194], ["Cl", "4e", 0.0335, 0.7064, 0.7316], ["Cl", "4e", 0.2643, 0.0395, 0.0544]], "relaxed_in": "r²SCAN+rVV10", "starting_structure": "a measured one from the Crystallography Open Database"}, "values": {"filled_shells": {"N 2p": {"electrons_per_atom": 3.9, "centre_eV": -8.43, "lower_mark_eV": -10.1, "upper_mark_eV": -5.1}, "H 1s": {"electrons_per_atom": 0.6, "centre_eV": -6.55, "lower_mark_eV": -10.3, "upper_mark_eV": -3.4}, "Pd 4d": {"electrons_per_atom": 8.8, "centre_eV": -1.73, "lower_mark_eV": -4.4, "upper_mark_eV": -0.4}, "C 2p": {"electrons_per_atom": 3.0, "centre_eV": -5.54, "lower_mark_eV": -9.4, "upper_mark_eV": -3.3}, "Cl 3p": {"electrons_per_atom": 5.5, "centre_eV": -2.61, "lower_mark_eV": -4.4, "upper_mark_eV": -1.0}}, "shares_within_0.3_eV_of_the_valence_band_top_percent": {"Pd 4d": 67, "Cl 3p": 24, "the rest": 8}, "shares_within_0.3_eV_of_the_conduction_band_bottom_percent": {"Cl 3p": 47, "Pd 4d": 46, "the rest": 6}, "shares_of_the_highest_filled_state_percent": {"Pd 4d": 66, "Cl 3p": 26, "the rest": 9}, "shares_of_the_lowest_empty_state_percent": {"Cl 3p": 46, "Pd 4d": 46, "C 2p": 1, "H 1s": 1, "the rest": 6}}, "ground_state": {"method": "r²SCAN+rVV10", "program": "our DFT code", "energy_above_hull_meV_per_atom": 45, "magnetic_order": "none"}, "notes_on_the_results": {"notes": ["What a shell has below the lowest energy that is counted, as in the 2s bands of N, O and F, is left out, so its count can be short. That limit may run through a band here, so the marks and centres of N 2p and H 1s may depend on it.", "The remaining notes are on the crystal's structure and ground state.", "In our tests on crystals of molecules, so narrow a gap in r²SCAN+rVV10 was typically 25 to 40% narrower than HSE06's."]}, "run_times": {"this_property": ["Our DFT code, r²SCAN+rVV10 single point with density of states (50 atoms, 48 k-points, 448-point k-mesh for the density of states): 60 s on 16 vCPUs (AMD EPYC)."]}}